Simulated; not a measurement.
{"formula": "CaMg30TiO32", "space_group": "P4/mmm", "property": "band gap", "method": {"name": "HSE06, without phonons or spin–orbit coupling", "program": "dft", "known_error": "In our tests on seven magnetic oxides of Ti or V, HSE06's gap was 0.9 to 2.2 eV wider than the measured one."}, "notes": ["Those differ slightly, which adds to the error of any difference between the runs, and can by itself fail a check.", "Whether the gap is direct is left open, since the calculated cell is nearly 32 copies of a smaller one, whose bands it folds together.", "HSE06 can hold up moments and open a false gap in a compound that is really a metal, as many with one d electron or a mixed valence are.", "The remaining notes are on the crystal's structure and ground state.", "r²SCAN+U can choose the wrong magnetic order, or give one to a crystal that really has none."], "caution": "The crystal's structure or ground state is in some doubt; see the notes after the results.", "structure": {"cell": {"a": 8.468, "c": 8.489}, "sites": [["Ca", "1a", 0, 0, 0], ["Mg", "1b", 0, 0, 0.5], ["Mg", "1d", 0.5, 0.5, 0.5], ["Mg", "2e", 0, 0.5, 0.5], ["Mg", "2f", 0, 0.5, 0], ["Mg", "4j", 0.2509, 0.2509, 0], ["Mg", "4k", 0.2503, 0.2503, 0.5], ["Mg", "8s", 0.2532, 0, 0.2535], ["Mg", "8t", 0.2502, 0.5, 0.2517], ["Ti", "1c", 0.5, 0.5, 0], ["O", "2g", 0, 0, 0.2625], ["O", "2h", 0.5, 0.5, 0.261], ["O", "4i", 0, 0.5, 0.2527], ["O", "4l", 0.2621, 0, 0], ["O", "4m", 0.2517, 0, 0.5], ["O", "4n", 0.2469, 0.5, 0], ["O", "4o", 0.2488, 0.5, 0.5], ["O", "8r", 0.2499, 0.2499, 0.2496]], "relaxed_in": "r²SCAN+U (U = 1.4 eV on Ti)", "starting_structure": "a calculated one from the Materials Project"}, "values": {"band_gap_eV": 1.86, "gap_type": null, "least_direct_gap_eV": null, "sizes_of_the_largest_moments_within_atomic_spheres_μB": {"Ti": 1.31}}, "ground_state": {"method": "r²SCAN+U", "program": "dft", "energy_above_hull_meV_per_atom": 32, "band_gap_eV": 1.54, "magnetic_order": "ferromagnetic", "kind_of_order_is_decided_in_this_method": false}, "notes_on_the_results": {"notes": ["The remaining notes are on the crystal's structure and ground state.", "The lowest calculated mixture of competing phases rests on the fitted energy of Ti, with which that metal's compounds are usually off by 0.1 eV for each of its atoms, and seldom by over 0.3. Alloys and other metal-rich compounds of Ti are left out in r²SCAN+U, and one of them might lower the mixture.", "The magnetic order is undecided, since the lowest states are too close to rank with confidence. The spins lie 8.5 Å or more apart and hardly couple, so they would be paramagnetic at all but the lowest temperatures."]}, "run_times": {"this_property": ["HSE06 single point with band energies (64 atoms, 8 k-points, bands at 4 k-points, spin-polarised): 90 s on 32 vCPUs (AMD EPYC).", "PBEsol+U single point, 2 runs (64 atoms, 4 k-points, spin-polarised): 15 to 21 s each on 4 vCPUs.", "PBEsol+U search for the lowest filling of the orbitals (64 atoms, 4 k-points, spin-polarised, light settings): 7 s on one H100 GPU.", "HSE06 single point with band energies (64 atoms, 8 k-points, bands at 4 k-points, spin-polarised): 6.0 min on 32 vCPUs (AMD EPYC).", "Together these used 4.0 vCPU-hours and 7 s of an H100."]}}